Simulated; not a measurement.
{"formula": "C13H8ClCuN5O", "space_group": "P2_1/m", "property": "magnetic ground state among collinear orders", "method": {"name": "r²SCAN+rVV10", "program": "dft", "known_error": "On insulators without a U in our tests, it told rightly whether a magnet has a net moment or is an antiferromagnet in 124 of 135, missed measured ordered moments by 0.4 μB on average, and gave an order to 9 of 22 that really have none. Its competing phases and elements may have used one too. Put on one zero, their energies agreed within 0.13 meV per atom in nine of ten, but about one magnetic run in fifty ended in another state."}, "notes": ["The moments are spins alone, and a site's is that within a sphere whose radius is about 0.4 of its atom's shortest bond.", "A label such as N1 counts that element's sites, in the structure's order.", "r²SCAN binds monovalent Cu in halides too weakly against divalent Cu and the metal, by 0.3 to 0.5 eV for each Cu atom in our tests against measurement. So it makes the real CuCl, CuBr and CuI unstable, and halides with less Cu too stable.", "Without a U, the gap in r²SCAN+rVV10 of a compound with moments on an open d shell can be several times too narrow."], "caution": "Some of these results are doubtful; see the notes after them.", "structure": {"cell": {"a": 3.66, "b": 13.648, "c": 11.7, "beta": 94.7}, "sites": [["Cu", "2e", 0.0939, 0.25, 0.1739], ["C", "2e", 0.5941, 0.25, 0.5203], ["C", "4f", 0.0257, 0.0908, 0.735], ["C", "4f", 0.0766, 0.5797, 0.6953], ["C", "4f", 0.1186, 0.5665, 0.1627], ["C", "4f", 0.1258, 0.0165, 0.6625], ["C", "4f", 0.1625, 0.0317, 0.136], ["C", "4f", 0.1778, 0.6657, 0.6283], ["O", "2e", 0.4533, 0.25, 0.612], ["N", "2e", 0.9005, 0.25, 0.3197], ["N", "4f", 0.0677, 0.1032, 0.2051], ["N", "4f", 0.3282, 0.6605, 0.5314], ["H", "4f", 0.0667, 0.1661, 0.7107], ["H", "4f", 0.2, 0.6226, 0.1043], ["H", "4f", 0.2466, 0.033, 0.5831], ["H", "4f", 0.2786, 0.0555, 0.0583], ["Cl", "2e", 0.4736, 0.25, 0.034]], "relaxed_in": "r²SCAN+rVV10", "starting_structure": "a measured one from the Crystallography Open Database"}, "values": {"magnetic_order": "antiferromagnetic", "kind_of_order_is_decided_in_this_method": false, "net_moment_μB_per_formula_unit": 0.0, "site_moments_μB": {"Cu": [0.62, -0.62], "N1": [0.07, -0.07], "N2": [0.06, -0.06], "Cl": [0.05, -0.05]}, "list_of_orders": [{"order": "the ground state's order (spins opposed in none of the Cu–Cu pairs at 3.66 Å, all at 7.95 Å and all at 10.30 Å)", "energy_meV_per_magnetic_atom": -0.4}, {"order": "spins opposed in none of the Cu–Cu pairs at 3.66 Å, half at 7.95 Å and half at 10.30 Å", "energy_meV_per_magnetic_atom": -0.4}, {"order": "spins opposed in none of the Cu–Cu pairs at 3.66 Å, all at 7.95 Å and none at 10.30 Å", "energy_meV_per_magnetic_atom": -0.3}, {"order": "spins opposed in none of the Cu–Cu pairs at 3.66 Å, none at 7.95 Å and all at 10.30 Å", "energy_meV_per_magnetic_atom": -0.1}, {"order": "parallel spins", "energy_meV_per_magnetic_atom": 0}, {"order": "spins opposed in all of the Cu–Cu pairs at 3.66 Å, none at 7.95 Å and none at 10.30 Å", "energy_meV_per_magnetic_atom": 0.0}]}, "ground_state": {"method": "r²SCAN+rVV10", "program": "dft", "energy_above_hull_meV_per_atom": 219}, "notes_on_the_results": {"notes": ["By their coarse meshes of k-points, the list's energies can be several meV off.", "The lowest orders that were compared lie within 1 meV per magnetic atom of each other, so in this method the crystal would order only below about 10 K, if at all, unless other pairs of spins couple more strongly.", "The magnetic order is undecided, since the lowest states are too close to rank with confidence. One of them has a net moment of 1.0 μB per formula unit, and the values are for another. Spins are parallel out to 7.32 Å, and opposed in all of the Cu–Cu pairs at 7.95 Å and in all at 8.60 Å. The spins form alternating (010) layers, 6.8 Å apart.", "This is the lowest state found from 11 collinear starts. The list's distances and energies, per Cu, are from rougher runs with fewer k-points, on the structure relaxed from parallel spins. With the full k-points, and relaxed only where that promised a gain, this state lies 0.4 meV per Cu below parallel spins. Relaxing this order promised next to no gain, so its structure is the one to which the parallel start relaxed. The gap depends on the order: in r²SCAN+rVV10 and on the same k-points, another state, with a net moment of 1.0 μB per formula unit, has a gap that is 0.11 eV narrower. The list leaves out further states, from +0.1 up."]}}